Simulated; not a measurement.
{"formula": "Pb2V5O12", "space_group": "P2/c", "property": "relaxed structure and formation energy", "method": {"name": "r²SCAN+U (U = 1 eV on V)", "program": "dft", "known_error": "On oxides and halides with a U in our tests, it missed measured formation enthalpies by 0.03 eV per atom and volumes by 1% on average. Its competing phases and elements may have used any of our builds. Put on one zero, their energies agreed within 0.13 meV per atom in nine of ten, but about one magnetic run in fifty ended in another state."}, "notes": ["The values with spin–orbit coupling rest on a further run, with no atom moved and the spins started along c. All the others leave it out. In our tests on four compounds of Pb, formation energies lay 0.12 eV per atom below measured enthalpies on average without the coupling, and 0.03 below with it.", "The hull is built from a list of measured and predicted phases of these elements, in the same method. Most of those were relaxed by a learned potential and then loosely by DFT, which in a few left the potential's cell as it was.", "The energies of the metals with a U, and of O₂, F₂ and Cl₂, each have a shift that is fitted to measured formation enthalpies.", "A label such as V1 counts that element's sites, in the structure's order.", "The formation energy is relative to fcc Pb, V's fitted energy and O₂'s fitted energy.", "Our list of phases has no other structure of this formula, so none was compared.", "Its gap is called direct or indirect in the zone of the magnetic cell, which is twice as large as the crystal's primitive cell and folds its bands.", "In our tests on six oxides and oxyhalides of Ti or V with one d electron, the gap in r²SCAN with a U was 0.1 to 0.7 eV too narrow in three, but about 0.8 too wide in the three whose measured gaps are only 0.1 to 0.2 eV.", "r²SCAN+U can choose the wrong magnetic order, or give one to a crystal that really has none.", "A U can give moments to a compound with one d electron that really has none, as it does the metal SrVO₃, and VO₂, whose ions really pair."], "caution": "Some of these results are doubtful; see the notes after them.", "structure": {"cell": {"a": 8.35, "b": 5.155, "c": 11.879, "beta": 98.62}, "sites": [["Pb", "4g", 0.2801, 0.349, 0.1782], ["V", "2e", 0, 0.8859, 0.25], ["V", "4g", 0.1514, 0.1243, 0.4738], ["V", "4g", 0.4359, 0.1116, 0.8834], ["O", "2e", 0, 0.5723, 0.25], ["O", "2f", 0.5, 0.0515, 0.25], ["O", "4g", 0.0623, 0.0179, 0.1062], ["O", "4g", 0.1691, 0.4352, 0.4866], ["O", "4g", 0.2125, 0.0088, 0.3294], ["O", "4g", 0.3636, 0.0317, 0.0304], ["O", "4g", 0.4538, 0.424, 0.8664]], "relaxed_in": "r²SCAN+U (U = 1 eV on V)", "before_relaxation": {"source": "a measured one from the Crystallography Open Database", "space_group": "P2/c", "cell": {"a": 8.408, "b": 5.017, "c": 11.94, "beta": 98.42}, "sites": [["Pb", "4g", 0.2795, 0.3347, 0.1782], ["V", "2e", 0, 0.8817, 0.25], ["V", "4g", 0.15, 0.1253, 0.4715], ["V", "4g", 0.4341, 0.1121, 0.8847], ["O", "2e", 0, 0.572, 0.25], ["O", "2f", 0.5, 0.049, 0.25], ["O", "4g", 0.062, 0.02, 0.1054], ["O", "4g", 0.161, 0.447, 0.481], ["O", "4g", 0.212, 0.008, 0.3267], ["O", "4g", 0.362, 0.029, 0.0302], ["O", "4g", 0.453, 0.43, 0.87]]}}, "values": {"formation_energy_eV_per_atom": -2.276, "energy_above_hull_meV_per_atom": 1, "band_gap_eV": 1.83, "gap_is_direct": true, "least_direct_gap_eV": 1.83, "density_g_per_cm3": 5.66, "volume_Å3_per_atom": 13.3, "magnetic_order": "antiferromagnetic", "kind_of_order_is_decided_in_this_method": true, "net_moment_μB_per_formula_unit": 0.0, "formation_energy_with_spin_orbit_eV_per_atom": -2.24, "band_gap_with_spin_orbit_eV": 1.8, "dimensions_of_bonding": 3, "is_polar": false, "nearest_neighbours_Å": {"V–O": 1.61, "Pb–O": 2.45}, "neighbours": {"Pb": "8 O at 2.45 to 2.85 Å", "V1, V2 and V3": "5 O (1 at 1.61 to 1.63 and 4 at 1.94 to 1.98 Å) [VO₅ square pyramid]", "O1 and O7": "1 V at 1.62 to 1.63 Å and 2 Pb at 2.63 to 2.85 Å", "O2": "2 V at 1.94 Å (129° apart) and 2 Pb at 2.45 Å", "O3, O5 and O6": "3 V at 1.95 to 1.98 Å and 1 Pb at 2.55 to 2.63 Å", "O4": "1 V at 1.61 Å and 1 Pb at 2.58 Å (V–O–Pb 122°)"}, "shortest_distances_of_other_pairs_Å": {"V–V": 2.98, "Pb–V": 3.5, "Pb–Pb": 3.81}, "lowest_mixture_of_other_formulas": [{"formula": "Pb2V2O7", "space_group": "P2_1/c", "share_of_atoms": 0.579, "formation_energy_eV_per_atom": -2.102, "structure_is_from": "the Materials Project"}, {"formula": "V3O5", "space_group": "P-1", "share_of_atoms": 0.421, "formation_energy_eV_per_atom": -2.519, "structure_is_from": "the Materials Project"}], "energy_above_that_mixture_meV_per_atom": 1}, "measured": ["Measured at an unlisted temperature: a = 8.408 Å, b = 5.017 Å, c = 11.940 Å and β = 98.42° (Shpanchenko et al., Zeitschrift für anorganische und allgemeine Chemie 627, 2143, 2001; COD 1532260). The relaxed volume is 1.5% larger. In the measured cell, the relaxed fractional coordinates put every atom within 0.11 Å of its measured place. One V atom's nearest O in the measured crystal lies at 1.55 Å, and in the relaxed one those two lie 1.62 Å apart. Either the calculation or the measurement may be at fault, since published coordinates are often much less sure than the cell.", "Measured: volume 13.11 Å³/atom (diffraction)."], "notes_on_the_results": {"notes": ["DFT reaches this structure both by itself and after a learned potential has taken the relaxation's first steps. No distortion of lower symmetry was looked for, except any that an order of spins or orbitals brings, so the crystal may be unstable against one.", "Through its 8 O, Pb shares a face with 1 Pb, edges with 4 V, and corners with 1 Pb and 7 V. Through its 5 O, V1 shares edges with 2 Pb and 2 V, and corners with 2 Pb and 4 V (V–O–V 138 to 142°). Through its 5 O, V2 shares edges with 1 Pb and 3 V, and corners with 3 Pb and 2 V (V–O–V 132 to 138°). Through its 5 O, V3 shares edges with 2 Pb and 2 V, and corners with 3 Pb and 3 V (V–O–V 129 to 142°).", "The relaxed crystal is itself among the listed phases, one from the Materials Project, and the Materials Project or the COD lists a sample in its space group.", "Occupations of the d shells' natural orbitals, out of 1 for each spin, with U = 1 eV on V: V1, majority 0.98, 0.36, 0.31, 0.29, 0.24 and minority 0.31, 0.24, 0.23 × 2, 0.08; V2, majority 0.98, 0.36, 0.31, 0.30, 0.24 and minority 0.31, 0.25, 0.24, 0.23, 0.08; V3, majority 0.98, 0.36, 0.29, 0.28, 0.25 and minority 0.30, 0.24, 0.23 × 2, 0.09.", "The electrons with a U may settle in several states, and this is the lowest that a search found in this cell."]}, "run_times": {"relaxation_and_ground_state": ["The learned potential PET-OMat, first guess at the structure, which DFT may not use (38 atoms): 9 s on 4 vCPUs (AMD EPYC).", "r²SCAN+U single point, 81 runs (spin-polarised): from 11 s (38 atoms, 18 k-points) to 33 s (38 atoms, 24 k-points, light settings) on 16 vCPUs, summing to 30 min.", "r²SCAN+U single point (38 atoms, 24 k-points, light settings): 20 s on 4 vCPUs (AMD EPYC).", "r²SCAN+U search for the lowest filling of the orbitals, 2 runs (38 atoms, 9 k-points, spin-polarised, light settings): 2.1 min each on 4 vCPUs (AMD EPYC).", "r²SCAN+U search for the lowest filling of the orbitals (76 atoms, 4 k-points, spin-polarised, light settings): 23 s on 16 vCPUs (AMD EPYC).", "r²SCAN+U relaxation, 9 runs (spin-polarised): from 24 s (38 atoms, 12 k-points, 6 steps) to 2.3 min (38 atoms, 96 k-points, 2 steps) on 16 vCPUs (AMD EPYC), summing to 9.4 min.", "r²SCAN+U single point with band energies, 3 runs (76 atoms, spin-polarised): from 37 s (9 k-points, bands at 11 k-points) to 2.6 min (48 k-points, bands at 43 k-points) on 16 vCPUs (AMD EPYC), summing to 4.6 min.", "r²SCAN+U+SOC single point with band energies (76 atoms, 9 k-points, bands at 11 k-points): 3.4 min on 16 vCPUs (AMD EPYC).", "Together these used 13 vCPU-hours."]}}